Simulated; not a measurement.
{"formula": "CaPd4Si2", "space_group": "P4_2/mnm", "property": "Bader charges", "method": {"name": "r²SCAN, with Bader's analysis of the density", "program": "our DFT code", "known_error": "In our tests on over 100 crystals, our DFT code's and VASP's mean charges of an element differed by 0.01 e in the median, and by about 0.3 e at most, in perchlorates, where our DFT code's match a calculation with all the electrons."}, "notes": ["A Bader charge is not an oxidation state: in a salt it's usually smaller, and in an alloy it also counts how the atoms share the space.", "Our own script averages the atoms' charges, and gives any maximum of the density on a bond between two like atoms of a non-metal or metalloid to those atoms.", "Electrons between the atoms, as in an electride, count as an atom's unless the density has a maximum there."], "values": {"mean_charges_e": {"Ca": 1.42, "Pd": -0.58, "Si": 0.46}, "mean_basin_volumes_Å3": {"Ca": 12.8, "Pd": 18.4, "Si": 13.9}}, "structure": {"cell": {"a": 7.831, "c": 3.728}, "sites": [["Ca", "2a", 0, 0, 0], ["Pd", "8i", 0.1774, 0.5741, 0], ["Si", "4f", 0.2707, 0.2707, 0]], "relaxed_in": "r²SCAN", "starting_structure": "a calculated one from the Alexandria database"}, "ground_state": {"method": "r²SCAN", "program": "our DFT code", "energy_above_hull_meV_per_atom": 21, "magnetic_order": "none"}, "run_times": {"this_property": ["Our DFT code, r²SCAN single point with Bader charges (14 atoms, 400 k-points): 45 s on 4 vCPUs (AMD EPYC)."]}}